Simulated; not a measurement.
{"material": "amorphous Nb₀.₉B₀.₁O₂.₄ on 4H-SiC", "family": "amorphous insulators on GaN and silicon carbide", "design": {"channel": "4H-SiC", "host": "Nb", "guest": "B", "share": 0.1, "nitrogen": 0}, "what": "one cell of amorphous Nb₀.₉B₀.₁O₂.₄", "formula": "Nb27B3O72", "method": "Quenched from the melt with the learned potential PET-MAD, which also gave the vibrations, and relaxed with its cell in r²SCAN (our DFT code). The gap with vibrations is from one snapshot, so its difference from the gap at rest is noisy. A gap is at Γ. It passes over one filled level for every 20 anions, and up to as many empty ones that are spread over fewer than ten atoms. The number of empty levels that are passed over is 0 in r²SCAN, 0 in HSE06, and in dielectric-dependent PBE0 0 at rest and 1 in the snapshot. So those four gaps may not all end on the same level. With no empty level passed over in each, and the same filled ones, the gaps would be 3.51, 4.54, 5.36 and 4.87 eV. Our DFT code is version 0.2.0, and VASP is version 6.6.1, in our patched build r10. PET-MAD gives forces in two ways, as the gradient of its energy and by a quicker direct prediction, which needn't agree with it. This cell was quenched with the gradient, and the glasses in the method's own check against measurements with the direct forces. The optical permittivity is from r²SCAN in VASP.", "check_against_measurements": {"summary": "Barriers for holes were compared with 18 photoemission values from three groups, mostly of simple oxides on GaN. A change of insulator within one group's values was 0.63 eV off, against 1.03 eV for predicting no change, but among the metal oxides alone it was hardly better than predicting no change. Barriers for electrons failed the same check (1.6 eV off, no better than no change), and oxynitrides, the interface's own dipole and the other properties are unchecked.", "properties": {"barrier for holes": {"bar": "missed, with an error in a change of 0.63 eV, where 0.5 was allowed and predicting no change gives 1.03", "least_change_taken_as_resolved": "0.65 eV"}}, "failed": {"barrier for electrons": "an error in a change of 1.63 eV, against a bar of 0.50 and 1.60 for predicting no change"}}, "known_limit": "Against 12 measured cases on GaN and SiC, ten of this method's conduction edges were within about 0.8 eV, as often high as low. MgO's was about 3 eV too low, and that of an oxide of Al and Ti 1.5 eV too high. So a change in the barrier for electrons between insulators was no better than predicting none.", "caveats": ["By our own rule, a cell is partly crystallised if its cations' strongest Bragg peak is over half a perfect crystal's. Glassy ones have 0.15 to 0.4 of it, and some lie between.", "The hybrid's gaps of these glasses can miss those of real films by about 2 eV either way. Silica's is 9.9 eV against a measured 8.9 (Afanas'ev and Stesmans, 2000), and MgO's barriers on GaN are 2.3 eV for holes and 0.1 for electrons, against a measured 1.2 and 2.8 (Supardan and colleagues, 2019)."], "quench_ps": 13.8, "partly_crystallised": false, "density_g_cm3": 3.725, "optical_permittivity_zz": 3.899, "gap_ev": {"r2scan": 3.512, "hse06": 4.536, "dielectric_dependent_pbe0": 5.357, "dielectric_dependent_pbe0_with_vibrations": 5.054}, "cations": {"B": {"anions_around": 3.0, "median_bond_angstrom": 1.362}, "Nb": {"anions_around": 5.222, "median_bond_angstrom": 1.932}}, "largest_force_left_ev_angstrom": 0.055, "structure_from_learned_potential": {"lattice_angstrom": [[11.894, 0.0, 0.0], [0.0, 11.894, 0.0], [0.0, 0.0, 11.894]], "sites_fractional": [["B", 0.019, 0.4517, 0.8141], ["O", 0.2124, 0.6375, 0.1598], ["Nb", 0.592, 0.7709, 0.831], ["O", 0.7404, 0.7682, 0.5707], ["Nb", 0.2494, 0.4793, 0.1302], ["O", 0.8227, 0.5086, 0.2177], ["O", 0.5478, 0.9456, 0.2676], ["Nb", 0.393, 0.9101, 0.6574], ["O", 0.6549, 0.599, 0.1519], ["O", 0.5873, 0.1353, 0.8754], ["O", 0.8359, 0.6384, 0.0722], ["Nb", 0.5322, 0.5944, 0.4289], ["O", 0.5249, 0.1693, 0.2999], ["O", 0.9566, 0.0664, 0.3532], ["O", 0.4179, 0.2851, 0.9397], ["Nb", 0.7736, 0.1479, 0.83], ["Nb", 0.5388, 0.608, 0.0382], ["Nb", 0.9846, 0.0852, 0.9598], ["B", 0.3796, 0.3962, 0.3334], ["Nb", 0.5763, 0.3102, 0.9465], ["O", 0.4977, 0.0376, 0.0647], ["O", 0.1003, 0.8033, 0.7416], ["O", 0.2395, 0.3595, 0.5849], ["O", 0.2203, 0.8874, 0.0505], ["O", 0.4392, 0.036, 0.7367], ["O", 0.7996, 0.4935, 0.6003], ["O", 0.5125, 0.538, 0.5752], ["O", 0.926, 0.3921, 0.427], ["O", 0.0483, 0.4931, 0.5746], ["Nb", 0.1767, 0.1984, 0.6297], ["O", 0.2957, 0.3936, 0.2544], ["O", 0.4748, 0.7851, 0.7007], ["Nb", 0.9219, 0.3708, 0.5835], ["Nb", 0.0949, 0.8926, 0.6193], ["O", 0.6743, 0.5862, 0.4052], ["O", 0.4868, 0.6247, 0.876], ["O", 0.8092, 0.0527, 0.9446], ["Nb", 0.2553, 0.2401, 0.9281], ["Nb", 0.4362, 0.8935, 0.3533], ["O", 0.7058, 0.8603, 0.7682], ["Nb", 0.8801, 0.1364, 0.2531], ["O", 0.2098, 0.6178, 0.5387], ["O", 0.3237, 0.8316, 0.2578], ["Nb", 0.7732, 0.9146, 0.6246], ["O", 0.0717, 0.8053, 0.4874], ["O", 0.9305, 0.1711, 0.8256], ["O", 0.5918, 0.4567, 0.9968], ["O", 0.4484, 0.4867, 0.3401], ["O", 0.8019, 0.2634, 0.5981], ["Nb", 0.0551, 0.6429, 0.494], ["O", 0.2248, 0.3793, 0.0108], ["O", 0.6414, 0.6341, 0.7301], ["O", 0.9487, 0.3965, 0.7455], ["O", 0.3012, 0.1491, 0.5464], ["O", 0.3872, 0.3065, 0.404], ["Nb", 0.7924, 0.6359, 0.6526], ["O", 0.3177, 0.0937, 0.9377], ["O", 0.9366, 0.6742, 0.5973], ["O", 0.1186, 0.0532, 0.6536], ["Nb", 0.181, 0.8326, 0.8974], ["Nb", 0.4223, 0.1559, 0.4361], ["O", 0.2207, 0.2484, 0.7762], ["O", 0.56, 0.1738, 0.5243], ["O", 0.0827, 0.458, 0.1872], ["O", 0.035, 0.7333, 0.949], ["O", 0.7323, 0.9942, 0.4932], ["O", 0.8499, 0.6527, 0.805], ["O", 0.3942, 0.5234, 0.0855], ["Nb", 0.9243, 0.6338, 0.9411], ["O", 0.3407, 0.5326, 0.7235], ["Nb", 0.7154, 0.1537, 0.5168], ["B", 0.7682, 0.5829, 0.1491], ["O", 0.1125, 0.1848, 0.9747], ["Nb", 0.4994, 0.5338, 0.7374], ["O", 0.4831, 0.7452, 0.4057], ["Nb", 0.4666, 0.0405, 0.9041], ["O", 0.3559, 0.0424, 0.3526], ["O", 0.0415, 0.2567, 0.5772], ["O", 0.9545, 0.0875, 0.1142], ["Nb", 0.207, 0.494, 0.6447], ["O", 0.5081, 0.8879, 0.8996], ["O", 0.9268, 0.2913, 0.2324], ["Nb", 0.2958, 0.7629, 0.112], ["O", 0.7362, 0.0735, 0.6891], ["O", 0.01, 0.5875, 0.3595], ["O", 0.2526, 0.8862, 0.585], ["O", 0.9242, 0.9225, 0.634], ["O", 0.7391, 0.0654, 0.1964], ["O", 0.7628, 0.1933, 0.3788], ["O", 0.5404, 0.3983, 0.7843], ["Nb", 0.9553, 0.4421, 0.2738], ["O", 0.7258, 0.2911, 0.8776], ["O", 0.451, 0.7344, 0.091], ["Nb", 0.589, 0.1002, 0.1783], ["O", 0.9824, 0.489, 0.9199], ["O", 0.1254, 0.4817, 0.7839], ["O", 0.2608, 0.7103, 0.9497], ["O", 0.288, 0.8942, 0.807], ["O", 0.6486, 0.7141, 0.9644], ["O", 0.605, 0.2356, 0.085], ["O", 0.4599, 0.9498, 0.514], ["O", 0.0542, 0.9592, 0.9147]]}, "structure_after_r2scan": {"lattice_angstrom": [[11.819, -0.008, 0.18], [-0.008, 11.901, 0.133], [0.18, 0.133, 11.708]], "sites_fractional": [["B", 0.0149, 0.4489, 0.8213], ["O", 0.2096, 0.6351, 0.1651], ["Nb", 0.5881, 0.7792, 0.833], ["O", 0.7412, 0.7652, 0.562], ["Nb", 0.2451, 0.4741, 0.1392], ["O", 0.8125, 0.4947, 0.2199], ["O", 0.5428, 0.9449, 0.2599], ["Nb", 0.3917, 0.9216, 0.6586], ["O", 0.6448, 0.5894, 0.1561], ["O", 0.6047, 0.1432, 0.8592], ["O", 0.8291, 0.6355, 0.0795], ["Nb", 0.5316, 0.6058, 0.4262], ["O", 0.5375, 0.1664, 0.3037], ["O", 0.9657, 0.0575, 0.3604], ["O", 0.4324, 0.248, 0.9278], ["Nb", 0.7838, 0.1584, 0.8173], ["Nb", 0.5321, 0.6063, 0.0403], ["Nb", 0.9803, 0.0814, 0.9588], ["B", 0.3814, 0.4012, 0.3437], ["Nb", 0.587, 0.3092, 0.9388], ["O", 0.51, 0.0435, 0.0584], ["O", 0.1016, 0.7978, 0.7336], ["O", 0.2359, 0.3569, 0.5819], ["O", 0.2066, 0.8841, 0.0498], ["O", 0.4342, 0.0496, 0.7366], ["O", 0.7954, 0.4947, 0.6023], ["O", 0.5171, 0.549, 0.5757], ["O", 0.9196, 0.3901, 0.4317], ["O", 0.045, 0.4914, 0.5774], ["Nb", 0.1723, 0.1956, 0.6331], ["O", 0.2873, 0.405, 0.275], ["O", 0.4781, 0.7983, 0.6949], ["Nb", 0.9174, 0.3705, 0.5923], ["Nb", 0.1002, 0.8883, 0.6084], ["O", 0.674, 0.6043, 0.3949], ["O", 0.4802, 0.6303, 0.8764], ["O", 0.8096, 0.0632, 0.9413], ["Nb", 0.2547, 0.2285, 0.9342], ["Nb", 0.4274, 0.901, 0.3517], ["O", 0.7126, 0.8548, 0.7641], ["Nb", 0.8885, 0.1312, 0.2626], ["O", 0.2113, 0.611, 0.5302], ["O", 0.3161, 0.8366, 0.2573], ["Nb", 0.7762, 0.9095, 0.6141], ["O", 0.0819, 0.8002, 0.4758], ["O", 0.9424, 0.1731, 0.818], ["O", 0.583, 0.4557, 0.992], ["O", 0.4496, 0.4924, 0.3459], ["O", 0.7955, 0.2623, 0.6226], ["Nb", 0.056, 0.6399, 0.4873], ["O", 0.2441, 0.3623, 0.0252], ["O", 0.6393, 0.6387, 0.7317], ["O", 0.9414, 0.3978, 0.7542], ["O", 0.2982, 0.1489, 0.5464], ["O", 0.3966, 0.3048, 0.4045], ["Nb", 0.7896, 0.6362, 0.6536], ["O", 0.3108, 0.0814, 0.9489], ["O", 0.9375, 0.6736, 0.5928], ["O", 0.1167, 0.0484, 0.6483], ["Nb", 0.1757, 0.8306, 0.8949], ["Nb", 0.426, 0.1511, 0.4391], ["O", 0.2234, 0.238, 0.7779], ["O", 0.5616, 0.1808, 0.5317], ["O", 0.078, 0.4571, 0.1792], ["O", 0.0322, 0.7315, 0.9488], ["O", 0.7223, 0.9956, 0.4909], ["O", 0.8499, 0.6505, 0.8066], ["O", 0.391, 0.5233, 0.0924], ["Nb", 0.9195, 0.6328, 0.9449], ["O", 0.3382, 0.5274, 0.7229], ["Nb", 0.715, 0.1543, 0.5277], ["B", 0.759, 0.5741, 0.1543], ["O", 0.1078, 0.1853, 0.9753], ["Nb", 0.4967, 0.5372, 0.739], ["O", 0.4754, 0.756, 0.4127], ["Nb", 0.4702, 0.0618, 0.9027], ["O", 0.3537, 0.0521, 0.3436], ["O", 0.0357, 0.2572, 0.5837], ["O", 0.9568, 0.0802, 0.1171], ["Nb", 0.2052, 0.4902, 0.6429], ["O", 0.511, 0.9033, 0.8924], ["O", 0.9382, 0.2852, 0.2379], ["Nb", 0.288, 0.7641, 0.1156], ["O", 0.7489, 0.0666, 0.6857], ["O", 0.0075, 0.5813, 0.3546], ["O", 0.2606, 0.8884, 0.5721], ["O", 0.9288, 0.9169, 0.6151], ["O", 0.7465, 0.0634, 0.206], ["O", 0.7757, 0.1954, 0.3899], ["O", 0.5416, 0.4003, 0.7815], ["Nb", 0.9499, 0.4381, 0.2753], ["O", 0.7384, 0.3019, 0.8727], ["O", 0.4447, 0.7344, 0.0907], ["Nb", 0.5991, 0.0999, 0.1782], ["O", 0.9781, 0.4881, 0.9281], ["O", 0.1239, 0.471, 0.7881], ["O", 0.2607, 0.7127, 0.9476], ["O", 0.2825, 0.8974, 0.7971], ["O", 0.6437, 0.716, 0.9661], ["O", 0.6168, 0.2359, 0.0806], ["O", 0.4605, 0.9745, 0.5075], ["O", 0.049, 0.957, 0.9083]]}, "run_times": ["r²SCAN and HSE06 on the channel's crystal in our DFT code (8 atoms): 8 s on 16 vCPUs (Intel Xeon).", "melt and quench of the insulator on the channel with PET-MAD, 10 runs (275 atoms): 744 to 1,250 s each on 16 vCPUs (AMD EPYC, Intel Xeon).", "r²SCAN relaxation of the stack in our DFT code, 10 runs (371 atoms): 296 to 880 s each on 16 vCPUs (Intel Xeon).", "melt, quench and vibrations of the glass with PET-MAD, on its energy's gradient, 6 runs (102 atoms): 3,008 to 3,719 s each on 4 vCPUs (AMD EPYC).", "r²SCAN relaxation of the glass in our DFT code, 6 runs (102 atoms): 247 to 1,362 s each on 16 vCPUs (AMD EPYC, Intel Xeon).", "levels of the glass in our DFT code, once with HSE06 and twice with dielectric-dependent PBE0, 6 runs (102 atoms): 253 to 508 s each on 16 vCPUs (AMD EPYC)."]}